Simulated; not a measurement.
{"series": "the dangling bonds of one stack, in a stack of HfO₂ on Si(001)", "what_changes": "its site", "about": "These values are gathered from the members' own records, and the series may have further members that aren't given here. A pair of members is compared in the methods that have both. The methods disagree on it if two put it in opposite orders, each by more than any stated margin, and it's otherwise too close to tell if one is within that margin. Signs are counted likewise. A percentage is null where the mean size is within the margin. Agreement between methods doesn't show that they're right.", "quantities": [{"quantity": "the level +1/0, in eV over the valence edge of Si", "methods_and_checks": ["Plane-wave PAW DFT, with waves that fade out about a cutoff of 510 eV and end at 561, the one k-point (¼, ¼, ¼) and 0.01 eV of Gaussian smearing. The meta-GGA r²SCAN and the screened hybrid HSE06 each relaxed all the atoms, at a fixed lattice. Each cell is a periodic stack of 200 to 350 atoms or so, and a charge's images are corrected for in a model of layered dielectrics. Each charge has the lowest form that a search found near that site with the charge kept at the defect. Where a level lies outside the stack's gap, one of its charges is only metastable, and may lie several eV over a form that gives its carrier to the bands. A layer's band edges are calculated apart, in the same functional on a k-mesh, and lined up by the potential at its inner atoms. They are the bulk material's, and lack a thin layer's confinement, though a monolayer's are those of the lone sheet. A crystal's have r²SCAN's shift from spin–orbit coupling, which nothing else has, and a glass's lie in the tails of its bands. Against 10 measured levels of dangling bonds at Si and SiC under SiO₂, HSE06 was 0.58 eV off on average (28% of the gap). That failed our check, as it did no better between like cases than predicting no change. On Si its +1/0 levels were on average 0.31 eV too low (28%), and its 0/−1 levels 0.13 eV too high (12%). On SiC those of a C adatom over a second-layer C, which may not be the measured centre, were 2.01 eV too high (62%). Against 46 measured levels of main-group defects in bulk crystals, placed in the middle of such stacks' channels, HSE06 gave a value for 43, and was 0.13 eV off on average (7% of the gap). That missed our marks, but beat predicting no change between like cases. Against 24 measured levels of transition metals placed likewise, HSE06 was 0.18 eV off on average (13% of the gap). That passed our check. Against 9 measured levels in insulators, which are less surely assigned, HSE06 gave a value for 7, and was 0.54 eV off on average (8% of the insulator's calculated gap), mostly too low. That missed our marks, but beat predicting no change between like cases. Against 36 measured valence offsets at insulators, HSE06 was 0.73 eV off on average (36% of their size), mostly too low. That missed our marks, but beat predicting no change between like cases. HSE06's isotropic hyperfine couplings were a median of 22% from 9 measured ones. That missed our marks, but beat predicting no change between like cases."], "members": [{"member": "a dangling bond on Si, backed by three Si, 0.6 Å into the Si from interface 1, the upper (001) face of Si under HfO₂ (at H111)", "note": "In r²SCAN charge +1 lies 0.39 eV lower, by its relaxation alone, once the defect has moved to a site nearby, which isn't counted here.", "HSE06": 0.05, "HISS": 0.17, "TASK": -0.21, "r²SCAN": -0.2}, {"member": "a dangling bond on Si, backed by three Si, 0.7 Å into the Si from interface 2, the lower (001) face of Si under HfO₂ (at H124)", "HSE06": -0.11, "HISS": 0.03, "TASK": -0.63, "r²SCAN": -0.42}, {"member": "a dangling bond on Si, backed by two Si and one O, 0.5 Å into the Si from interface 1, the upper (001) face of Si under HfO₂ (at H113)", "HSE06": 0.29, "HISS": 0.42, "TASK": -0.03, "r²SCAN": 0.0}, {"member": "a dangling bond on Si, backed by two Si and one O, 0.6 Å into the Si from interface 2, the lower (001) face of Si under HfO₂ (at H122)", "HSE06": 0.32, "HISS": 0.46, "TASK": -0.09, "r²SCAN": 0.01}], "agreement": {"margin": 0.05, "HISS against HSE06": {"on_each_member's_sign": {"agree": 2, "disagree": 0, "too_close_to_tell": 2}, "on_each_pair's_order": {"agree": 5, "disagree": 0, "too_close_to_tell": 1}, "mean_difference": 0.133, "mean_absolute_difference_as_percent_of_the_mean_size": 68.8, "mean_absolute_difference_in_changes_between_members_as_percent_of_their_mean_size": 4.6}, "TASK against HSE06": {"on_each_member's_sign": {"agree": 1, "disagree": 1, "too_close_to_tell": 2}, "on_each_pair's_order": {"agree": 5, "disagree": 0, "too_close_to_tell": 1}, "mean_difference": -0.378, "mean_absolute_difference_as_percent_of_the_mean_size": 196.1, "mean_absolute_difference_in_changes_between_members_as_percent_of_their_mean_size": 56.9}, "r²SCAN against HSE06": {"on_each_member's_sign": {"agree": 1, "disagree": 0, "too_close_to_tell": 3}, "on_each_pair's_order": {"agree": 5, "disagree": 0, "too_close_to_tell": 1}, "mean_difference": -0.29, "mean_absolute_difference_as_percent_of_the_mean_size": 150.6, "mean_absolute_difference_in_changes_between_members_as_percent_of_their_mean_size": 13.1}}}, {"quantity": "the level 0/−1, in eV over the valence edge of Si", "methods_and_checks": ["Plane-wave PAW DFT, with waves that fade out about a cutoff of 510 eV and end at 561, the one k-point (¼, ¼, ¼) and 0.01 eV of Gaussian smearing. The meta-GGA r²SCAN and the screened hybrid HSE06 each relaxed all the atoms, at a fixed lattice. Each cell is a periodic stack of 200 to 350 atoms or so, and a charge's images are corrected for in a model of layered dielectrics. Each charge has the lowest form that a search found near that site with the charge kept at the defect. Where a level lies outside the stack's gap, one of its charges is only metastable, and may lie several eV over a form that gives its carrier to the bands. A layer's band edges are calculated apart, in the same functional on a k-mesh, and lined up by the potential at its inner atoms. They are the bulk material's, and lack a thin layer's confinement, though a monolayer's are those of the lone sheet. A crystal's have r²SCAN's shift from spin–orbit coupling, which nothing else has, and a glass's lie in the tails of its bands. Against 10 measured levels of dangling bonds at Si and SiC under SiO₂, HSE06 was 0.58 eV off on average (28% of the gap). That failed our check, as it did no better between like cases than predicting no change. On Si its +1/0 levels were on average 0.31 eV too low (28%), and its 0/−1 levels 0.13 eV too high (12%). On SiC those of a C adatom over a second-layer C, which may not be the measured centre, were 2.01 eV too high (62%). Against 46 measured levels of main-group defects in bulk crystals, placed in the middle of such stacks' channels, HSE06 gave a value for 43, and was 0.13 eV off on average (7% of the gap). That missed our marks, but beat predicting no change between like cases. Against 24 measured levels of transition metals placed likewise, HSE06 was 0.18 eV off on average (13% of the gap). That passed our check. Against 9 measured levels in insulators, which are less surely assigned, HSE06 gave a value for 7, and was 0.54 eV off on average (8% of the insulator's calculated gap), mostly too low. That missed our marks, but beat predicting no change between like cases. Against 36 measured valence offsets at insulators, HSE06 was 0.73 eV off on average (36% of their size), mostly too low. That missed our marks, but beat predicting no change between like cases. HSE06's isotropic hyperfine couplings were a median of 22% from 9 measured ones. That missed our marks, but beat predicting no change between like cases."], "members": [{"member": "a dangling bond on Si, backed by three Si, 0.6 Å into the Si from interface 1, the upper (001) face of Si under HfO₂ (at H111)", "note": "In r²SCAN charge +1 lies 0.39 eV lower, by its relaxation alone, once the defect has moved to a site nearby, which isn't counted here.", "HSE06": 0.85, "HISS": 1.19, "TASK": 0.73, "r²SCAN": 0.62}, {"member": "a dangling bond on Si, backed by three Si, 0.7 Å into the Si from interface 2, the lower (001) face of Si under HfO₂ (at H124)", "HSE06": 0.05, "HISS": 0.3, "TASK": -0.27, "r²SCAN": -0.15}, {"member": "a dangling bond on Si, backed by two Si and one O, 0.5 Å into the Si from interface 1, the upper (001) face of Si under HfO₂ (at H113)", "HSE06": 1.03, "HISS": 1.36, "TASK": 0.91, "r²SCAN": 0.78}, {"member": "a dangling bond on Si, backed by two Si and one O, 0.6 Å into the Si from interface 2, the lower (001) face of Si under HfO₂ (at H122)", "HSE06": 1.0, "HISS": 1.34, "TASK": 0.87, "r²SCAN": 0.75}], "agreement": {"margin": 0.05, "HISS against HSE06": {"on_each_member's_sign": {"agree": 3, "disagree": 0, "too_close_to_tell": 1}, "on_each_pair's_order": {"agree": 5, "disagree": 0, "too_close_to_tell": 1}, "mean_difference": 0.315, "mean_absolute_difference_as_percent_of_the_mean_size": 43.0, "mean_absolute_difference_in_changes_between_members_as_percent_of_their_mean_size": 9.1}, "TASK against HSE06": {"on_each_member's_sign": {"agree": 3, "disagree": 0, "too_close_to_tell": 1}, "on_each_pair's_order": {"agree": 5, "disagree": 0, "too_close_to_tell": 1}, "mean_difference": -0.172, "mean_absolute_difference_as_percent_of_the_mean_size": 23.5, "mean_absolute_difference_in_changes_between_members_as_percent_of_their_mean_size": 19.7}, "r²SCAN against HSE06": {"on_each_member's_sign": {"agree": 3, "disagree": 0, "too_close_to_tell": 1}, "on_each_pair's_order": {"agree": 5, "disagree": 0, "too_close_to_tell": 1}, "mean_difference": -0.232, "mean_absolute_difference_as_percent_of_the_mean_size": 31.7, "mean_absolute_difference_in_changes_between_members_as_percent_of_their_mean_size": 5.5}}}, {"quantity": "the formation energy of charge +1, in eV, from the site with its H, with atoms exchanged with their elements and the Fermi level at the valence edge of Si", "methods_and_checks": ["Plane-wave PAW DFT, with waves that fade out about a cutoff of 510 eV and end at 561, the one k-point (¼, ¼, ¼) and 0.01 eV of Gaussian smearing. The meta-GGA r²SCAN and the screened hybrid HSE06 each relaxed all the atoms, at a fixed lattice. Each cell is a periodic stack of 200 to 350 atoms or so, and a charge's images are corrected for in a model of layered dielectrics. Each charge has the lowest form that a search found near that site with the charge kept at the defect. Where a level lies outside the stack's gap, one of its charges is only metastable, and may lie several eV over a form that gives its carrier to the bands. A layer's band edges are calculated apart, in the same functional on a k-mesh, and lined up by the potential at its inner atoms. They are the bulk material's, and lack a thin layer's confinement, though a monolayer's are those of the lone sheet. A crystal's have r²SCAN's shift from spin–orbit coupling, which nothing else has, and a glass's lie in the tails of its bands. Against 10 measured levels of dangling bonds at Si and SiC under SiO₂, HSE06 was 0.58 eV off on average (28% of the gap). That failed our check, as it did no better between like cases than predicting no change. On Si its +1/0 levels were on average 0.31 eV too low (28%), and its 0/−1 levels 0.13 eV too high (12%). On SiC those of a C adatom over a second-layer C, which may not be the measured centre, were 2.01 eV too high (62%). Against 46 measured levels of main-group defects in bulk crystals, placed in the middle of such stacks' channels, HSE06 gave a value for 43, and was 0.13 eV off on average (7% of the gap). That missed our marks, but beat predicting no change between like cases. Against 24 measured levels of transition metals placed likewise, HSE06 was 0.18 eV off on average (13% of the gap). That passed our check. Against 9 measured levels in insulators, which are less surely assigned, HSE06 gave a value for 7, and was 0.54 eV off on average (8% of the insulator's calculated gap), mostly too low. That missed our marks, but beat predicting no change between like cases. Against 36 measured valence offsets at insulators, HSE06 was 0.73 eV off on average (36% of their size), mostly too low. That missed our marks, but beat predicting no change between like cases. HSE06's isotropic hyperfine couplings were a median of 22% from 9 measured ones. That missed our marks, but beat predicting no change between like cases."], "members": [{"member": "a dangling bond on Si, backed by three Si, 0.6 Å into the Si from interface 1, the upper (001) face of Si under HfO₂ (at H111)", "note": "In r²SCAN charge +1 lies 0.39 eV lower, by its relaxation alone, once the defect has moved to a site nearby, which isn't counted here.", "HSE06": 0.97, "HISS": 0.92, "r²SCAN": 1.16}, {"member": "a dangling bond on Si, backed by three Si, 0.7 Å into the Si from interface 2, the lower (001) face of Si under HfO₂ (at H124)", "HSE06": 1.26, "HISS": 1.21, "r²SCAN": 1.52}, {"member": "a dangling bond on Si, backed by two Si and one O, 0.5 Å into the Si from interface 1, the upper (001) face of Si under HfO₂ (at H113)", "HSE06": 1.04, "HISS": 0.99, "r²SCAN": 1.3}, {"member": "a dangling bond on Si, backed by two Si and one O, 0.6 Å into the Si from interface 2, the lower (001) face of Si under HfO₂ (at H122)", "HSE06": 0.99, "HISS": 0.92, "r²SCAN": 1.27}], "agreement": {"margin": 0.05, "all methods": {"on_each_member's_sign": {"agree": 4, "disagree": 0}, "on_each_pair's_order": {"agree": 4, "disagree": 0, "too_close_to_tell": 2}}, "HISS against HSE06": {"on_each_member's_sign": {"agree": 4, "disagree": 0}, "on_each_pair's_order": {"agree": 4, "disagree": 0, "too_close_to_tell": 2}, "mean_difference": -0.055, "mean_absolute_difference_as_percent_of_the_mean_size": 5.2, "mean_absolute_difference_in_changes_between_members_as_percent_of_their_mean_size": 6.5}, "r²SCAN against HSE06": {"on_each_member's_sign": {"agree": 4, "disagree": 0}, "on_each_pair's_order": {"agree": 4, "disagree": 0, "too_close_to_tell": 2}, "mean_difference": 0.247, "mean_absolute_difference_as_percent_of_the_mean_size": 23.2, "mean_absolute_difference_in_changes_between_members_as_percent_of_their_mean_size": 29.3}}}, {"quantity": "the formation energy of charge 0, in eV, from the site with its H, with atoms exchanged with their elements", "methods_and_checks": ["Plane-wave PAW DFT, with waves that fade out about a cutoff of 510 eV and end at 561, the one k-point (¼, ¼, ¼) and 0.01 eV of Gaussian smearing. The meta-GGA r²SCAN and the screened hybrid HSE06 each relaxed all the atoms, at a fixed lattice. Each cell is a periodic stack of 200 to 350 atoms or so, and a charge's images are corrected for in a model of layered dielectrics. Each charge has the lowest form that a search found near that site with the charge kept at the defect. Where a level lies outside the stack's gap, one of its charges is only metastable, and may lie several eV over a form that gives its carrier to the bands. A layer's band edges are calculated apart, in the same functional on a k-mesh, and lined up by the potential at its inner atoms. They are the bulk material's, and lack a thin layer's confinement, though a monolayer's are those of the lone sheet. A crystal's have r²SCAN's shift from spin–orbit coupling, which nothing else has, and a glass's lie in the tails of its bands. Against 10 measured levels of dangling bonds at Si and SiC under SiO₂, HSE06 was 0.58 eV off on average (28% of the gap). That failed our check, as it did no better between like cases than predicting no change. On Si its +1/0 levels were on average 0.31 eV too low (28%), and its 0/−1 levels 0.13 eV too high (12%). On SiC those of a C adatom over a second-layer C, which may not be the measured centre, were 2.01 eV too high (62%). Against 46 measured levels of main-group defects in bulk crystals, placed in the middle of such stacks' channels, HSE06 gave a value for 43, and was 0.13 eV off on average (7% of the gap). That missed our marks, but beat predicting no change between like cases. Against 24 measured levels of transition metals placed likewise, HSE06 was 0.18 eV off on average (13% of the gap). That passed our check. Against 9 measured levels in insulators, which are less surely assigned, HSE06 gave a value for 7, and was 0.54 eV off on average (8% of the insulator's calculated gap), mostly too low. That missed our marks, but beat predicting no change between like cases. Against 36 measured valence offsets at insulators, HSE06 was 0.73 eV off on average (36% of their size), mostly too low. That missed our marks, but beat predicting no change between like cases. HSE06's isotropic hyperfine couplings were a median of 22% from 9 measured ones. That missed our marks, but beat predicting no change between like cases."], "members": [{"member": "a dangling bond on Si, backed by three Si, 0.6 Å into the Si from interface 1, the upper (001) face of Si under HfO₂ (at H111)", "note": "In r²SCAN charge +1 lies 0.39 eV lower, by its relaxation alone, once the defect has moved to a site nearby, which isn't counted here.", "HSE06": 1.02, "HISS": 1.1, "r²SCAN": 0.96}, {"member": "a dangling bond on Si, backed by three Si, 0.7 Å into the Si from interface 2, the lower (001) face of Si under HfO₂ (at H124)", "HSE06": 1.16, "HISS": 1.24, "r²SCAN": 1.11}, {"member": "a dangling bond on Si, backed by two Si and one O, 0.5 Å into the Si from interface 1, the upper (001) face of Si under HfO₂ (at H113)", "HSE06": 1.33, "HISS": 1.41, "r²SCAN": 1.29}, {"member": "a dangling bond on Si, backed by two Si and one O, 0.6 Å into the Si from interface 2, the lower (001) face of Si under HfO₂ (at H122)", "HSE06": 1.31, "HISS": 1.39, "r²SCAN": 1.27}], "agreement": {"margin": 0.05, "all methods": {"on_each_member's_sign": {"agree": 4, "disagree": 0}, "on_each_pair's_order": {"agree": 5, "disagree": 0, "too_close_to_tell": 1}}, "HISS against HSE06": {"on_each_member's_sign": {"agree": 4, "disagree": 0}, "on_each_pair's_order": {"agree": 5, "disagree": 0, "too_close_to_tell": 1}, "mean_difference": 0.08, "mean_absolute_difference_as_percent_of_the_mean_size": 6.6, "mean_absolute_difference_in_changes_between_members_as_percent_of_their_mean_size": 0.0}, "r²SCAN against HSE06": {"on_each_member's_sign": {"agree": 4, "disagree": 0}, "on_each_pair's_order": {"agree": 5, "disagree": 0, "too_close_to_tell": 1}, "mean_difference": -0.0475, "mean_absolute_difference_as_percent_of_the_mean_size": 3.9, "mean_absolute_difference_in_changes_between_members_as_percent_of_their_mean_size": 6.5}}}, {"quantity": "the formation energy of charge −1, in eV, from the site with its H, with atoms exchanged with their elements and the Fermi level at the valence edge of Si", "methods_and_checks": ["Plane-wave PAW DFT, with waves that fade out about a cutoff of 510 eV and end at 561, the one k-point (¼, ¼, ¼) and 0.01 eV of Gaussian smearing. The meta-GGA r²SCAN and the screened hybrid HSE06 each relaxed all the atoms, at a fixed lattice. Each cell is a periodic stack of 200 to 350 atoms or so, and a charge's images are corrected for in a model of layered dielectrics. Each charge has the lowest form that a search found near that site with the charge kept at the defect. Where a level lies outside the stack's gap, one of its charges is only metastable, and may lie several eV over a form that gives its carrier to the bands. A layer's band edges are calculated apart, in the same functional on a k-mesh, and lined up by the potential at its inner atoms. They are the bulk material's, and lack a thin layer's confinement, though a monolayer's are those of the lone sheet. A crystal's have r²SCAN's shift from spin–orbit coupling, which nothing else has, and a glass's lie in the tails of its bands. Against 10 measured levels of dangling bonds at Si and SiC under SiO₂, HSE06 was 0.58 eV off on average (28% of the gap). That failed our check, as it did no better between like cases than predicting no change. On Si its +1/0 levels were on average 0.31 eV too low (28%), and its 0/−1 levels 0.13 eV too high (12%). On SiC those of a C adatom over a second-layer C, which may not be the measured centre, were 2.01 eV too high (62%). Against 46 measured levels of main-group defects in bulk crystals, placed in the middle of such stacks' channels, HSE06 gave a value for 43, and was 0.13 eV off on average (7% of the gap). That missed our marks, but beat predicting no change between like cases. Against 24 measured levels of transition metals placed likewise, HSE06 was 0.18 eV off on average (13% of the gap). That passed our check. Against 9 measured levels in insulators, which are less surely assigned, HSE06 gave a value for 7, and was 0.54 eV off on average (8% of the insulator's calculated gap), mostly too low. That missed our marks, but beat predicting no change between like cases. Against 36 measured valence offsets at insulators, HSE06 was 0.73 eV off on average (36% of their size), mostly too low. That missed our marks, but beat predicting no change between like cases. HSE06's isotropic hyperfine couplings were a median of 22% from 9 measured ones. That missed our marks, but beat predicting no change between like cases."], "members": [{"member": "a dangling bond on Si, backed by three Si, 0.6 Å into the Si from interface 1, the upper (001) face of Si under HfO₂ (at H111)", "note": "In r²SCAN charge +1 lies 0.39 eV lower, by its relaxation alone, once the defect has moved to a site nearby, which isn't counted here.", "HSE06": 1.88, "HISS": 2.28, "r²SCAN": 1.59}, {"member": "a dangling bond on Si, backed by three Si, 0.7 Å into the Si from interface 2, the lower (001) face of Si under HfO₂ (at H124)", "HSE06": 1.21, "HISS": 1.55, "r²SCAN": 0.96}, {"member": "a dangling bond on Si, backed by two Si and one O, 0.5 Å into the Si from interface 1, the upper (001) face of Si under HfO₂ (at H113)", "HSE06": 2.36, "HISS": 2.77, "r²SCAN": 2.07}, {"member": "a dangling bond on Si, backed by two Si and one O, 0.6 Å into the Si from interface 2, the lower (001) face of Si under HfO₂ (at H122)", "HSE06": 2.31, "HISS": 2.72, "r²SCAN": 2.02}], "agreement": {"margin": 0.05, "all methods": {"on_each_member's_sign": {"agree": 4, "disagree": 0}, "on_each_pair's_order": {"agree": 5, "disagree": 0, "too_close_to_tell": 1}}, "HISS against HSE06": {"on_each_member's_sign": {"agree": 4, "disagree": 0}, "on_each_pair's_order": {"agree": 5, "disagree": 0, "too_close_to_tell": 1}, "mean_difference": 0.39, "mean_absolute_difference_as_percent_of_the_mean_size": 20.1, "mean_absolute_difference_in_changes_between_members_as_percent_of_their_mean_size": 5.7}, "r²SCAN against HSE06": {"on_each_member's_sign": {"agree": 4, "disagree": 0}, "on_each_pair's_order": {"agree": 5, "disagree": 0, "too_close_to_tell": 1}, "mean_difference": -0.28, "mean_absolute_difference_as_percent_of_the_mean_size": 14.4, "mean_absolute_difference_in_changes_between_members_as_percent_of_their_mean_size": 3.1}}}]}